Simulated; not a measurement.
{"formula": "K2Mg3O4", "space_group": "C2/c", "property": "refractive index and optical absorption", "method": {"name": "r²SCAN by independent particles, moved to HSE06's gap, without excitons, local fields, phonons or spin–orbit coupling", "program": "dft", "known_error": "In our tests on 54 crystals with direct gaps over 1.2 eV, it missed the refractive index measured below the gap by 3% on average, while Abbe numbers were about a quarter too high, and absorption near the edge was often only half the measured."}, "notes": ["The onsets rest on HSE06's gap, which is too narrow in such oxides, and leave out excitons, which lower a real edge and so take back some of that error: little of it in MgO, and more than all of it in cubic Li₂O.", "The remaining notes are on the crystal's structure and ground state.", "The gap in r²SCAN is typically 20 to 30% too narrow, by our tests."], "structure": {"cell": {"a": 14.974, "b": 6.401, "c": 5.675, "beta": 102.76}, "sites": [["K", "8f", 0.1165, 0.1188, 0.4915], ["Mg", "4e", 0, 0.5149, 0.25], ["Mg", "8f", 0.1943, 0.3781, 0.0914], ["O", "8f", 0.0621, 0.3307, 0.0465], ["O", "8f", 0.2368, 0.3772, 0.785]], "relaxed_in": "r²SCAN", "starting_structure": "a guess, made by putting other elements into another crystal's structure, and relaxing or resizing it with learned potentials"}, "values": {"refractive_index_at_long_wavelengths": 1.63, "electronic_permittivity": 2.66, "refractive_index_at_589_nm": 1.66, "birefringence_at_long_wavelengths": 0.006, "birefringence_at_589_nm": 0.006, "abbe_number": 38, "onset_of_direct_absorption_at_1_per_μm_eV": 4.81, "onset_above_band_gap_eV": 0.24, "onset_of_direct_absorption_at_10_per_μm_eV": 5.57, "direct_absorption_at_589_nm_per_μm": 0, "efficiency_of_an_ideal_solar_cell_0.5_μm_thick_by_direct_absorption_percent": 0.0}, "ground_state": {"method": "r²SCAN", "program": "dft", "energy_above_hull_meV_per_atom": 40, "magnetic_order": "none"}, "notes_on_the_results": {"notes": ["Every transition is moved up by 0.91 eV, which makes the least direct gap 4.60 eV, as in HSE06. The band gap in HSE06 is 4.56 eV, and without phonons nothing is absorbed between the two.", "The transition across r²SCAN's least direct gap, at Γ, is weak: its Kane energy 2|p|²/m is 0.76 eV, as a mean over polarisations. That is summed over the 3 transitions within about 0.03 eV of the lowest. The first transition at that point whose mean Kane energy is 1 eV or more lies 0.22 eV higher.", "Some polarisation reaches 1 per μm at 4.66 eV, and at 4.88 eV all of them do, a spread of 0.22 eV. The first polarisation lies at 6° from c and the last along b, 90° apart.", "Up to 12 eV, the mean ε₂, smoothed by 0.1 eV, has a peak of 2.6 at 9.9 eV."]}, "run_times": {"this_property": ["HSE06 single point with band energies (18 atoms, 30 k-points, bands at 5 k-points): 10 s on 16 vCPUs (AMD EPYC).", "r²SCAN single point with independent-particle optics (18 atoms, 60 k-points, 129 bands, k·p interpolation between the k-points): 87 s on 4 vCPUs (Intel Xeon).", "r²SCAN single point with independent-particle optics (18 atoms, 60 k-points, 1 k-point for the optics, 33 empty bands): 39 s on 4 vCPUs (Intel Xeon).", "Together these used 11 vCPU-minutes."]}}